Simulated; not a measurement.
{"formula": "CsPuSn2Br8", "space_group": "P-1", "property": "effective masses", "method": {"name": "r²SCAN+rVV10 without spin–orbit coupling or phonons, as the bare bands' conductivity masses, averaged over each edge's carriers at 300 K", "program": "The DFT code and BoltzTraP2 26.3.1"}, "notes": ["A carrier's mass is the harmonic mean over directions.", "The distance to the next band is the least at one k-point, among the states within 0.1 eV of the edge.", "A density-of-states mass is that of one band with both spins which would hold as many carriers.", "The moments are held in their order, which a real crystal may have lost at 300 K. Another order, even of nearly the same energy, can halve or double a heavy mass.", "Values are capped at 50 mₑ. A heavier mass is only rough, and the interpolation's noise can make it far too light.", "In reality an actinide's 5f bands are much changed by spin–orbit coupling and by correlation, which are left out, so the figures for any edge that is made of them are only a rough guide.", "Coordinates of k are in the reciprocal axes of the conventional cell.", "The remaining notes are on the crystal's structure and ground state.", "A partly filled 5f shell has several states in r²SCAN, and a calculation can end in one that is up to 0.1 eV per atom above the lowest, with another gap and another ranking of the magnetic orders.", "r²SCAN puts the filled 5f levels of plutonium too high and the empty ones too low, so the real gap may be much wider than r²SCAN's, as it was by 1.5 to 2 eV in our tests of three dioxides.", "With spin–orbit coupling a gap in r²SCAN+rVV10 is usually too narrow, so it needn't be nearer the real one than the gap without.", "r²SCAN+rVV10 can choose the wrong magnetic order, or give one to a crystal that really has none."], "caution": "Some of these results are doubtful; see the notes after them.", "values": {"electron_mass_mₑ": 28, "electron_masses_by_direction_mₑ": {"at 2° from [1−10]": 11, "at 3° from [110]": "over 50", "normal to the ab plane": "over 50"}, "electron_density_of_states_mass_mₑ": 12, "effective_density_of_conduction_states_at_300_K_per_cm3": 9.8e+20, "conduction_bottom_at": "zone-boundary point k = (0.5, 0.5, 0.5)", "distance_to_the_next_conduction_band_of_its_spin_eV": 0.06, "distance_to_the_conduction_bottom_of_the_other_spin_eV": 1.36, "hole_mass_mₑ": "over 50", "hole_masses_by_direction_mₑ": {"at 4° from [110]": "over 50", "at 12° from [1−10]": "over 50", "at 12° from the normal to the ab plane": "over 50"}, "hole_density_of_states_mass_mₑ": 15, "effective_density_of_valence_states_at_300_K_per_cm3": 1.4e+21, "valence_top_at": "Γ", "distance_to_the_next_valence_band_of_its_spin_eV": 0.11, "distance_to_the_valence_top_of_the_other_spin_eV": 0.82}, "structure": {"cell": {"a": 6.683, "b": 6.872, "c": 9.843, "alpha": 79.86, "beta": 82.4, "gamma": 89.55}, "sites": [["Cs", "1a", 0, 0, 0], ["Pu", "1b", 0, 0, 0.5], ["Sn", "2i", 0.5046, 0.5243, 0.2434], ["Br", "2i", 0.2504, 0.355, 0.4821], ["Br", "2i", 0.2727, 0.8869, 0.2822], ["Br", "2i", 0.2562, 0.8391, 0.7022], ["Br", "2i", 0.2317, 0.4472, 0.0834]], "relaxed_in": "r²SCAN+rVV10", "starting_structure": "a calculated one from the Alexandria database"}, "ground_state": {"method": "r²SCAN+rVV10", "program": "dft", "energy_above_hull_meV_per_atom": 82, "magnetic_order": "ferromagnetic", "kind_of_order_is_decided_in_this_method": false}, "notes_on_the_results": {"notes": ["The conduction band comes within 0.02 eV of its bottom at the zone-boundary point k = (0, 0, 0.5) too.", "Electrons, whose edge lies at the zone-boundary point k = (0.5, 0.5, 0.5): 11.2 mₑ at 2° from [1−10], 70 at 3° from [110] and 330 normal to the ab plane, with a harmonic mean of 28.1. Their band comes within 0.02 eV of that edge at the zone-boundary point k = (0, 0, 0.5), where the gap counts as direct. Their density-of-states mass, that of one band with both spins which would hold as many carriers as all their valleys do, is 11.5 mₑ. At the edge's own wavevector, the next band of its spin lies 0.07 eV higher. Among the states within 0.1 eV of the edge, that vertical distance falls to about 0.06 eV. The other spin's edge lies about 1.36 eV higher.", "The valence band comes within 0.02 eV of its top at the zone-boundary point k = (0, 0, 0.5) too.", "Holes, whose edge lies at Γ: 300 mₑ at 4° from [110], 460 at 12° from [1−10] and 1500 at 12° from the normal to the ab plane, with a harmonic mean of 480. Their band comes within 0.02 eV of that edge at the zone-boundary point k = (0, 0, 0.5), where the gap counts as direct. Their density-of-states mass, that of one band with both spins which would hold as many carriers as all their valleys do, is 14.5 mₑ. At the edge's own wavevector, the next band of its spin lies 0.12 eV lower. Among the states within 0.1 eV of the edge, that vertical distance falls to about 0.11 eV. The other spin's edge lies about 0.82 eV lower.", "HSE06 puts the valence top at zone-boundary point k = (0, 0.5, 0.5), so the holes' masses may differ from these.", "The gap of these bands, 1.03 eV, is well under HSE06's, 2.96, so their edges may be other states than the real ones, or have other shapes.", "The remaining notes are on the crystal's structure and ground state.", "The crystal's relaxation moved far from the starting structure.", "The ground state's moments on plutonium are the spins alone, without the orbital moments that spin–orbit coupling brings. The real moments on plutonium, and their order, may be quite different, or they may vanish.", "The magnetic order is undecided, since the lowest states are too close to rank with confidence."], "on_the_method": {"known_error": "We have no test on magnets or on bands as narrow as its electrons' and holes', whose masses depend strongly on the functional, and whose real carriers often hop as small polarons."}}, "run_times": {"this_property": ["r²SCAN+rVV10 single point with band energies, 5 runs (12 atoms, 96 k-points, spin-polarised): from 2.9 min (bands at 1 k-point) to 5.5 min (bands at 71 k-points) on 16 vCPUs, summing to 19 min.", "BoltzTraP2, band interpolation and Boltzmann transport (12 atoms, 5 bands, 341 irreducible k-points): 3 s on 4 vCPUs (AMD EPYC).", "Together these used 5.0 vCPU-hours."]}}